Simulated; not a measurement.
{"formula": "Y3Rh4Zn", "space_group": "P4/mmm", "property": "Bader charges", "method": {"name": "r²SCAN, with Bader's analysis of the density", "program": "our DFT code", "known_error": "In our tests on over 100 crystals, our DFT code's and VASP's mean charges of an element differed by 0.01 e in the median, and by about 0.3 e at most, in perchlorates, where our DFT code's match a calculation with all the electrons."}, "notes": ["Sites are numbered by element in the order of the structure's list, and are given only where an element's atoms differ by 0.05 e or more.", "A Bader charge is not an oxidation state: in a salt it's usually smaller, and in an alloy it also counts how the atoms share the space.", "Our own script averages the atoms' charges, and gives any maximum of the density on a bond between two like atoms of a non-metal or metalloid to those atoms.", "Electrons between the atoms, as in an electride, count as an atom's unless the density has a maximum there."], "structure": {"cell": {"a": 3.339, "c": 13.055}, "sites": [["Y", "1a", 0, 0, 0], ["Y", "2g", 0, 0, 0.2673], ["Rh", "2h", 0.5, 0.5, 0.1322], ["Rh", "2h", 0.5, 0.5, 0.3964], ["Zn", "1b", 0, 0, 0.5]], "relaxed_in": "r²SCAN", "starting_structure": "a calculated one from the Alexandria database"}, "values": {"mean_charges_e": {"Y": 1.6, "Rh": -1.27, "Zn": 0.3}, "charges_of_unlike_sites_e": {"Rh1": -1.57, "Rh2": -0.97}, "mean_basin_volumes_Å3": {"Y": 14.1, "Rh": 22.6, "Zn": 12.8}}, "ground_state": {"method": "r²SCAN", "program": "our DFT code", "energy_above_hull_meV_per_atom": 55, "magnetic_order": "none"}, "run_times": {"this_property": ["Our DFT code, r²SCAN single point with Bader charges (8 atoms, 676 k-points): 33 s on 4 vCPUs (Intel Xeon)."]}}